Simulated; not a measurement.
{"formula": "LaPdAlGe2", "space_group": "I-4m2", "property": "plasma frequency and Fermi velocity", "method": {"name": "r²SCAN", "program": "The DFT code and BoltzTraP2 26.3.1", "known_error": "In our tests on 28 metals, its plasma frequencies missed the measured ones by 13% in the median and were mostly too high, most of all in the magnets Fe and FeSn, at 1.7 and 2.6 times the measured."}, "notes": ["BoltzTraP2 interpolated the bands from 1237 irreducible k-points. The sums over the Fermi surface are at 300 K, without spin–orbit coupling. The plasma frequency is Drude's, unscreened. All electrons are taken to have one mean free path λ, which isn't calculated. Correlations that make electrons heavier are left out."], "structure": {"cell": {"a": 4.217, "c": 11.014}, "sites": [["La", "2a", 0, 0, 0], ["Pd", "2c", 0, 0.5, 0.25], ["Al", "2d", 0, 0.5, 0.75], ["Ge", "4e", 0, 0, 0.3838]], "relaxed_in": "r²SCAN", "starting_structure": "a calculated one from the Alexandria database"}, "values": {"plasma_frequency_eV": 3.66, "rms_fermi_velocity_1e5_m_per_s": 3.97, "resistivity_times_mean_free_path_1e-16_ohm_m2": 16.5, "lowest_plasma_frequency_eV": 2.92, "highest_plasma_frequency_eV": 4.8, "resistivity_times_mean_free_path_along_best_axis_1e-16_ohm_m2": 9.54, "resistivity_times_mean_free_path_along_worst_axis_1e-16_ohm_m2": 26.1}, "ground_state": {"method": "r²SCAN", "program": "dft", "energy_above_hull_meV_per_atom": 88, "magnetic_order": "none"}, "notes_on_the_results": {"notes": ["The plasma frequency is 2.92 eV in the ab plane and 4.80 along c, with a root mean square of 3.66. On their own k-mesh, these sums have 0.64 states per eV and atom at the Fermi level.", "The resistivity times λ is 26.1 × 10⁻¹⁶ Ω m² in the ab plane and 9.54 along c, with a harmonic mean of 16.5."]}, "run_times": {"this_property": ["r²SCAN single point with band energies, 5 runs (5 atoms, 512 k-points): from 17 s (bands at 89 k-points) to 40 s (bands at 320 k-points) on 4 vCPUs (Intel Xeon), summing to 2.5 min.", "r²SCAN single point with band energies, 2 runs (5 atoms, 512 k-points): 8 s (bands at 525 k-points) and 21 s (bands at 1,237 k-points) on 16 vCPUs.", "BoltzTraP2, band interpolation and Boltzmann transport, 4 runs (5 atoms, 2 bands): from 7 s (525 irreducible k-points) to 14 s (1,237 irreducible k-points) on 4 vCPUs (AMD EPYC), summing to 38 s.", "Together these used 20 vCPU-minutes."]}}